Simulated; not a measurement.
{"formula": "CrN", "space_group": "Fm-3m", "property": "the optical frequencies, with the atoms that move in each", "method": {"name": "lattice dynamics at Γ, starting from the crystal as relaxed in PBE0", "program": "our DFT code", "run_in": "PBE0", "as_run": ["Our DFT code calculated the vibrations at Γ by perturbation theory in PBE0, for the relaxed crystal, in its magnetic order and averaged over that order's domains. The force constants come from a coarser k-mesh than usual, on which soft polar vibrations come out too soft."], "in_general": "The harmonic frequencies at the zone centre of the primitive cell are calculated in the ground state's own method and magnetic order, for a metal or an insulator. They leave out the longitudinal shift, anharmonicity and the rest of the zone, so they can't show that a crystal is stable. Against 15 or more crystals' measurements, r²SCAN's and HSE06's highest frequency was typically 2 or 3% off, more if soft. Our DFT code gives the force constants, or VASP the forces on displaced atoms, from which our own scripts take them. The scripts impose the crystal's symmetry and the acoustic sum rule, and find the modes."}, "notes": ["Our DFT code calculated the vibrations at Γ by perturbation theory in PBE0, for the relaxed crystal, in its magnetic order and averaged over that order's domains. The force constants come from a coarser k-mesh than usual, on which soft polar vibrations come out too soft."], "values": {"lowest_optical_vibration_at_Γ_in_cm⁻¹": 417, "highest_vibration_at_Γ_without_the_longitudinal_shift_in_cm⁻¹": 417}, "structure": {"cell": {"a": 4.141}, "sites": [["Cr", "4a", 0, 0, 0], ["N", "4b", 0.5, 0.5, 0.5]], "relaxed_in": "PBE0", "starting_structure": "a measured one from the Crystallography Open Database"}, "notes_on_the_results": {"notes": ["Optical vibrations at Γ in cm⁻¹: 417 (×3). Its kinetic energy is 79% N and 21% Cr. In a polar crystal these are the transverse frequencies.", "Each element's frequency in cm⁻¹, if one of its atoms moved in every primitive cell, all in step, with the other atoms held, as a root mean square over sites and directions: Cr 192 and N 370. That leaves out the forces between an atom and its own copies, the nearest 2.9 Å away, so an atom that moved alone could be far faster. The root mean square of all the frequencies at Γ, with the three acoustic ones as zero, is 295 cm⁻¹."]}, "run_times": {"this_calculation": ["Our DFT code, PBE0 DFPT Γ-point phonons with their ground state (8 atoms, 64 k-points, spin-polarised): 4.3 min on 16 vCPUs (Intel Xeon)."]}}